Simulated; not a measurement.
{"formula": "Pr2Cu2Cd", "space_group": "C2/m", "property": "orbital make-up of the electronic states", "method": {"name": "r²SCAN, with Löwdin's projections of the states", "program": "our DFT code", "known_error": "In our tests on 61 crystals, our DFT code and VASP agreed within 0.05 eV on a centre and 1 point on a share nine times in ten, but another choice of orbitals often changes a share by 10 to 60% of itself, and typically moves a centre by 0.1 eV, or by 0.3 for an early metal's d and 0.7 for a metal's p."}, "notes": ["Our DFT code projects the states on free atoms' orbitals, made orthogonal by Löwdin's method, and our own script averages over energy, so counts and shares are approximate.", "A shell's centre is the mean energy of the middle 80% of its filled states, over all its element's atoms, and its marks are the means around their 10% and 90% points. Its count includes its share of the bonds, so a formally empty shell has one too.", "In our tests against measurement (in arXiv:1505.05245 and arXiv:2007.11150), r²SCAN put the d states of Zn and Cd 1.6 to 3.2 eV too high.", "Energies are from the Fermi level, and states are counted down to −12 eV, or −17 for Pr 5d and Cd 4d. A shell may have gaps between its marks, so its centre is a mean and needn't be a level. Weight in a distant band can pull a mark far out, and the centre too.", "Densities of states are of both spins, and are converged to about 5%, except beside narrow peaks and in dips. Those at the Fermi level are averaged over about 0.1 eV, so beside a steep edge they take in its tail.", "The rest of the states lies in shells that aren't named, such as most elements' outer s, or in no orbital, as between the atoms. Most metals' empty p shells aren't projected on, so their neighbours' counts and shares take in part of that weight.", "The d shell of Pr is wide enough to take in part of the neighbours' states, so its weight in the filled states and at the Fermi level can be too high.", "The remaining notes are on the crystal's structure and ground state.", "Pr is calculated as trivalent, with its 4f electrons held in the core, so their moment and levels are left out. Its PAW file is pslibrary's, regenerated with an added f projector that was set by agreement with VASP."], "structure": {"cell": {"a": 8.503, "b": 7.556, "c": 7.602, "beta": 106.26}, "sites": [["Pr", "4i", 0.1804, 0, 0.7346], ["Pr", "4i", 0.3121, 0, 0.2629], ["Cu", "8j", 0.1019, 0.2544, 0.4076], ["Cd", "4g", 0, 0.2586, 0]], "relaxed_in": "r²SCAN", "starting_structure": "a calculated one from the Materials Project"}, "values": {"filled_shells": {"Pr 5d": {"electrons_per_atom": 2.5, "centre_eV": -1.9, "lower_mark_eV": -4.4, "upper_mark_eV": -0.2}, "Cu 3d": {"electrons_per_atom": 9.7, "centre_eV": -3.32, "lower_mark_eV": -3.9, "upper_mark_eV": -2.7}, "Cd 4d": {"electrons_per_atom": 9.9, "centre_eV": -8.89, "lower_mark_eV": -9.0, "upper_mark_eV": -8.8}}, "states_at_the_fermi_level_per_eV_per_atom": 0.8, "mean_states_per_eV_per_atom_in_ranges_from_the_fermi_level": {"−1.5 to 0 eV": 0.58, "−0.3 to 0 eV": 0.66, "0 to 0.3 eV": 1.02, "0 to 1.5 eV": 0.77}, "shares_at_the_fermi_level_percent": {"Pr 5d": 68, "Cu 3d": 3, "the rest": 28}, "states_at_the_fermi_level_per_eV_per_atom_of_its_element": {"Pr 5d": 1.37, "Cu 3d": 0.067, "Cd 4d": 0.014}}, "ground_state": {"method": "r²SCAN", "program": "our DFT code", "energy_above_hull_meV_per_atom": 3, "magnetic_order_without_4f_moments": "none"}, "notes_on_the_results": {"notes": ["Within 1.5 eV of the Fermi level the density of states, per eV and atom and averaged over about 0.1 eV, is highest (1.28) at +0.35 eV. It stays above half of that from −0.18 to +0.88 eV. Within 1.5 eV of the Fermi level it is lowest (0.31) at the lower end of that range."]}, "run_times": {"this_property": ["Our DFT code, r²SCAN single point with density of states (10 atoms, 245 k-points, 1,296-point k-mesh for the density of states): 52 s on 16 vCPUs (AMD EPYC)."]}}